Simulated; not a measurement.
{"material": "amorphous SiO₂/largely crystalline HfO₂ with an oxide layer of 75% Zr and 25% Al", "family": "dipole layers between amorphous silica and largely crystalline hafnia", "design": {"dopant": "Zr", "codopant": "Al", "share": 25}, "added_cations_1e14_per_cm2": {"Al": 1.81, "Zr": 5.44}, "method": "Learned potentials made this structure. NEP89 quenched the two films, and PET-MAD relaxed them, and then, with every mass set to 25 u, melted the middle of the stack at 5000 K, held it at 3200 K for 4.5 ps, cooled it to 1400 K in 9 ps and then to 100 K, and relaxed it. r²SCAN at 500 eV (PAW, Γ point, dipole correction) then relaxed it for up to 12 steps, towards 0.12 eV/Å. Atoms tagged 0 stayed where the potentials put them, and those tagged 2 moved as one body. The undoped stacks' and crystalline oxides' values were calculated beforehand in the DFT code, with the same PAW files. A threshold shift is the vacuum step of a blank, which is the same stack with a layer of HfO₂, less this stack's.", "check_against_measurements": "This method missed its check: for six elements, differences between mean shifts were 0.32 V off, where 0.25 was allowed and predicting no change gives 0.44. That supports a large change's direction, and not its size. The other quantities are unchecked. Measured with Al alone, in other stacks: +40 mV for each 10¹⁴/cm² (Suarez-Segovia et al., IEEE Electron Device Letters), and +0.12 V for 0.56 nm of its oxide (Zheng et al., IEEE Transactions on Electron Devices, 2022). No measured shift was compared for Zr.", "limits": "There is no silicon channel, gate metal or fixed charge, and the layer was put at the interface by hand. The potentials have no explicit long-range electrostatics. PET-MAD's energies favour large dipoles more than r²SCAN's do, so it probably exaggerates differences between layers. The slab's free faces can set its gap. The melt's height is fixed by an assumed volume for each oxide, which the added thickness mostly repeats.", "note": "This is one small glass. Its step scatters from glass to glass by 0.6 to 1.2 V, depending on the layer, so only the mean of many is a prediction. A state's shares are as the DFT code divides it among the atoms, and another division would give other shares.", "zero_of_the_shifts": "The blank only adds HfO₂ to HfO₂, which should shift nothing, yet its vacuum step lies 0.26 ± 0.05 V from that of the stack with no layer, for an unknown cause. So the zero of these shifts is unsure by about that much, and those from the blank were mostly more negative than the measured ones. This layer's mean shift is negative from the blank and positive from the stack with no layer, so the calculation doesn't show which way it moves a threshold.", "threshold_shift_of_all_cells_V": {"mean": -0.049, "standard_error": 0.066, "cells": 128, "mean_from_the_stack_with_no_layer": 0.216}, "r2SCAN": {"vacuum_step_hafnia_less_silica_eV": -2.815, "slab_gap_eV": 3.664, "highest_filled_state_shares": {"O": 0.96, "Si": 0.03, "Hf": 0.0, "Zr": 0.0, "Al": 0.0}, "lowest_empty_state_shares": {"O": 0.41, "Si": 0.0, "Hf": 0.53, "Zr": 0.06, "Al": 0.0}, "threshold_shift_V": 1.538, "largest_force_left_eV_per_angstrom": 0.082, "dopants": {"Al": {"effective_coordination_number": 3.81, "oxygen_bond_angstrom": 1.759, "share_of_its_oxygens_on_Si": 0.62, "share_of_its_oxygens_on_Hf": 0.25}, "Zr": {"effective_coordination_number": 4.51, "oxygen_bond_angstrom": 2.025, "share_of_its_oxygens_on_Si": 0.52, "share_of_its_oxygens_on_Hf": 0.44}}, "Si_O_Si_bridges": 39, "oxygens_on_one_Si": 18, "O_O_bonds": 0}, "structure_from_the_learned_potentials": {"cell_angstrom": [10.5, 10.5, 29.0], "elements": "O O O O O O Si O Si Si Si O O O O O Si Si Si O O O O O O Si Si Si O O O Si O O O O Si O O O O Si O O O O Si Si O O Si Si O O Si O O O O O Si Si Si Si O O O Si O O O Si O O Hf O O Hf Hf Hf O O O Hf O O O O Hf O O O Hf O O Hf O O O O Hf O Hf O O Hf O O O O O O Hf Hf Hf O Hf Hf O O O Hf Hf O Hf O O O Hf O Hf O O O O O O O O Hf Hf O O Hf O Zr Zr O O Zr O Al O Zr Al O O O O O O Zr O O Zr O O", "tags": "01000110010010111010110110011101111010000110111101110000110000011010101022221112112112212212212122211122122221112211111112221112121121212122221111111111111111111111111", "positions_angstrom": [[2.609, 7.785, 8.206], [8.258, 4.744, 14.214], [5.663, 5.964, 8.423], [4.306, 8.141, 6.258], [8.296, 1.01, 6.094], [3.863, 0.128, 16.433], [7.72, 4.48, 12.73], [8.242, 5.737, 7.418], [5.286, 4.387, 8.357], [7.543, 1.492, 15.712], [10.488, 8.053, 6.372], [6.395, 3.799, 7.347], [2.483, 1.547, 11.94], [2.153, 3.563, 5.638], [5.493, 4.034, 9.925], [1.043, 9.514, 9.65], [3.316, 2.322, 10.746], [8.825, 5.439, 5.932], [1.254, 8.019, 9.064], [3.838, 4.085, 7.695], [6.446, 10.4, 10.295], [0.364, 5.42, 12.338], [0.274, 1.742, 5.928], [1.235, 1.557, 9.35], [4.863, 9.257, 12.014], [6.728, 1.001, 6.425], [0.624, 3.317, 6.172], [0.892, 10.383, 14.81], [7.899, 7.024, 9.6], [9.698, 0.558, 10.831], [6.477, 1.127, 8.052], [5.466, 0.434, 9.146], [0.292, 2.503, 12.773], [7.198, 8.245, 11.768], [4.501, 5.998, 11.661], [6.797, 8.0, 7.442], [1.044, 3.176, 9.214], [1.538, 8.068, 5.854], [9.853, 0.628, 8.122], [2.889, 5.972, 6.182], [6.051, 10.086, 6.001], [0.686, 6.862, 11.7], [4.27, 1.355, 9.807], [4.785, 4.361, 5.278], [1.828, 1.154, 14.484], [2.525, 3.47, 9.865], [1.82, 2.264, 13.267], [0.136, 0.38, 9.539], [9.567, 6.902, 5.634], [10.4, 3.769, 10.128], [6.422, 9.674, 11.738], [8.262, 7.21, 11.161], [9.976, 4.324, 5.602], [4.895, 9.647, 8.322], [7.15, 6.618, 8.235], [6.222, 2.207, 5.441], [10.211, 10.22, 13.753], [1.28, 6.853, 10.173], [7.487, 4.775, 5.169], [0.604, 3.731, 7.726], [3.409, 4.463, 6.161], [5.507, 8.925, 7.004], [6.265, 3.812, 5.727], [5.057, 4.485, 11.457], [1.906, 7.591, 12.519], [0.049, 7.833, 8.024], [8.558, 3.24, 12.103], [2.859, 7.511, 6.622], [6.156, 4.257, 12.621], [9.984, 9.557, 6.023], [7.245, 0.16, 12.71], [9.77, 0.587, 6.515], [8.884, 3.501, 21.817], [1.891, 8.752, 21.824], [7.134, 10.166, 22.303], [3.634, 1.106, 23.831], [0.17, 4.6, 20.098], [3.626, 0.53, 18.573], [1.885, 3.21, 19.669], [5.386, 2.253, 23.405], [5.306, 4.596, 18.203], [7.976, 2.034, 17.221], [3.639, 8.797, 23.782], [0.367, 0.483, 18.358], [8.927, 10.058, 18.284], [1.887, 6.03, 22.015], [7.137, 6.357, 23.827], [0.083, 7.305, 19.954], [7.135, 4.916, 22.301], [1.886, 3.502, 21.82], [1.91, 4.523, 18.118], [5.389, 3.499, 21.818], [3.635, 10.165, 22.306], [7.27, 7.37, 19.62], [8.885, 8.75, 21.821], [6.888, 5.866, 18.274], [0.137, 6.356, 23.829], [5.384, 0.778, 22.017], [7.136, 1.107, 23.827], [3.621, 9.817, 20.208], [0.224, 5.904, 18.36], [3.648, 2.075, 19.99], [8.885, 2.254, 23.402], [3.637, 3.548, 23.776], [1.906, 7.099, 18.182], [1.888, 7.501, 23.407], [1.886, 0.78, 22.016], [0.135, 1.108, 23.829], [3.638, 6.355, 23.827], [3.5, 3.102, 16.294], [7.433, 10.331, 16.165], [3.573, 4.59, 20.12], [0.136, 10.167, 22.305], [3.636, 4.916, 22.301], [8.957, 8.531, 19.694], [8.83, 4.902, 18.235], [5.343, 3.225, 19.684], [3.622, 5.911, 18.436], [7.169, 2.132, 19.77], [2.013, 9.679, 18.192], [7.276, 6.294, 16.442], [5.387, 7.502, 23.403], [1.886, 2.253, 23.405], [0.135, 8.798, 23.78], [5.419, 8.423, 19.746], [3.648, 7.292, 20.017], [7.187, 9.854, 20.18], [8.886, 0.777, 22.014], [1.907, 8.384, 19.778], [5.384, 8.75, 21.818], [9.031, 9.118, 16.254], [8.619, 1.763, 14.594], [5.387, 6.028, 22.012], [1.95, 1.726, 18.211], [7.133, 8.799, 23.777], [5.206, 7.176, 18.082], [7.136, 3.55, 23.779], [5.396, 9.817, 18.348], [0.133, 3.549, 23.776], [0.136, 4.917, 22.302], [8.886, 7.502, 23.406], [8.887, 6.029, 22.015], [0.231, 9.889, 20.112], [8.796, 3.454, 19.689], [4.318, 8.01, 14.492], [2.29, 4.501, 15.79], [9.027, 1.075, 12.701], [5.231, 1.811, 18.007], [9.772, 7.687, 11.514], [3.411, 8.564, 16.046], [9.179, 7.76, 14.882], [4.619, 1.79, 16.224], [4.083, 3.276, 11.806], [7.04, 0.594, 18.411], [10.229, 3.887, 11.81], [1.792, 9.06, 15.135], [3.301, 6.155, 16.293], [9.428, 7.623, 17.662], [0.313, 5.349, 16.286], [8.073, 5.755, 11.811], [10.324, 2.131, 19.43], [8.972, 5.94, 15.55], [7.058, 4.64, 20.152], [6.049, 1.922, 15.315], [3.882, 7.654, 12.576], [0.067, 0.002, 16.3], [2.25, 3.677, 13.95]]}, "structure_after_r2SCAN": {"cell_angstrom": [10.5, 10.5, 29.0], "elements": "O O O O O O Si O Si Si Si O O O O O Si Si Si O O O O O O Si Si Si O O O Si O O O O Si O O O O Si O O O O Si Si O O Si Si O O Si O O O O O Si Si Si Si O O O Si O O O Si O O Hf O O Hf Hf Hf O O O Hf O O O O Hf O O O Hf O O Hf O O O O Hf O Hf O O Hf O O O O O O Hf Hf Hf O Hf Hf O O O Hf Hf O Hf O O O Hf O Hf O O O O O O O O Hf Hf O O Hf O Zr Zr O O Zr O Al O Zr Al O O O O O O Zr O O Zr O O", "tags": "01000110010010111010110110011101111010000110111101110000110000011010101022221112112112212212212122211122122221112211111112221112121121212122221111111111111111111111111", "positions_angstrom": [[2.609, 7.785, 8.206], [8.311, 4.535, 14.124], [5.663, 5.964, 8.423], [4.306, 8.141, 6.258], [8.296, 1.01, 6.094], [3.888, -0.199, 16.368], [7.705, 4.346, 12.651], [8.242, 5.737, 7.418], [5.286, 4.387, 8.357], [7.611, 1.288, 15.74], [10.488, 8.053, 6.372], [6.395, 3.799, 7.347], [2.465, 1.41, 11.86], [2.153, 3.563, 5.638], [5.502, 3.988, 9.915], [1.045, 9.481, 9.665], [3.295, 2.247, 10.7], [8.825, 5.439, 5.932], [1.252, 7.993, 9.059], [3.838, 4.085, 7.695], [6.439, 10.345, 10.302], [0.359, 5.307, 12.314], [0.274, 1.742, 5.928], [1.258, 1.517, 9.334], [4.837, 9.2, 12.027], [6.728, 1.001, 6.425], [0.624, 3.317, 6.172], [0.879, 10.132, 14.727], [7.901, 7.011, 9.601], [9.707, 0.499, 10.825], [6.477, 1.127, 8.052], [5.486, 0.414, 9.137], [0.272, 2.361, 12.77], [7.168, 8.162, 11.787], [4.476, 5.884, 11.641], [6.797, 8.0, 7.442], [1.05, 3.14, 9.191], [1.538, 8.068, 5.854], [9.853, 0.628, 8.122], [2.889, 5.972, 6.182], [6.051, 10.086, 6.001], [0.662, 6.761, 11.679], [4.276, 1.321, 9.773], [4.785, 4.361, 5.278], [1.818, 0.898, 14.386], [2.521, 3.438, 9.865], [1.802, 2.052, 13.206], [0.147, 0.346, 9.52], [9.567, 6.902, 5.634], [10.395, 3.673, 10.125], [6.398, 9.597, 11.732], [8.232, 7.128, 11.166], [9.976, 4.324, 5.602], [4.895, 9.647, 8.322], [7.15, 6.618, 8.235], [6.222, 2.207, 5.441], [10.155, 10.003, 13.72], [1.255, 6.808, 10.156], [7.487, 4.775, 5.169], [0.604, 3.731, 7.726], [3.409, 4.463, 6.161], [5.507, 8.925, 7.004], [6.265, 3.812, 5.727], [5.043, 4.371, 11.442], [1.878, 7.495, 12.508], [0.049, 7.833, 8.024], [8.545, 3.103, 12.037], [2.859, 7.511, 6.622], [6.138, 4.141, 12.611], [9.984, 9.557, 6.023], [7.219, 0.074, 12.723], [9.77, 0.587, 6.515], [8.894, 3.036, 21.751], [1.902, 8.287, 21.758], [7.145, 9.7, 22.236], [3.645, 0.641, 23.765], [0.187, 4.165, 20.043], [3.646, 0.136, 18.511], [1.891, 2.805, 19.602], [5.396, 1.788, 23.339], [5.311, 4.181, 18.142], [8.033, 1.751, 17.292], [3.65, 8.332, 23.716], [0.391, 0.088, 18.308], [8.944, 9.685, 18.232], [1.898, 5.565, 21.948], [7.148, 5.891, 23.76], [0.073, 6.886, 19.896], [7.146, 4.45, 22.235], [1.897, 3.037, 21.754], [1.917, 4.126, 18.059], [5.4, 3.034, 21.752], [3.646, 9.7, 22.24], [7.307, 6.951, 19.538], [8.896, 8.285, 21.754], [6.903, 5.442, 18.204], [0.148, 5.891, 23.763], [5.395, 0.313, 21.951], [7.147, 0.642, 23.761], [3.632, 9.396, 20.136], [0.234, 5.491, 18.311], [3.666, 1.656, 19.936], [8.896, 1.788, 23.336], [3.648, 3.083, 23.71], [1.904, 6.682, 18.163], [1.899, 7.036, 23.34], [1.897, 0.315, 21.95], [0.146, 0.643, 23.763], [3.648, 5.889, 23.761], [3.495, 2.752, 16.255], [7.476, 10.107, 16.151], [3.579, 4.168, 20.061], [0.147, 9.702, 22.239], [3.647, 4.45, 22.234], [8.975, 8.113, 19.605], [8.853, 4.515, 18.209], [5.354, 2.811, 19.622], [3.645, 5.518, 18.386], [7.163, 1.691, 19.76], [2.042, 9.268, 18.1], [7.308, 5.888, 16.39], [5.398, 7.037, 23.336], [1.897, 1.788, 23.338], [0.146, 8.333, 23.714], [5.446, 8.011, 19.669], [3.666, 6.88, 19.955], [7.194, 9.423, 20.11], [8.897, 0.312, 21.948], [1.918, 7.974, 19.706], [5.395, 8.285, 21.752], [9.05, 8.849, 16.177], [8.698, 1.597, 14.644], [5.398, 5.562, 21.946], [1.968, 1.324, 18.17], [7.144, 8.334, 23.711], [5.247, 6.755, 18.049], [7.147, 3.084, 23.712], [5.415, 9.409, 18.272], [0.144, 3.084, 23.71], [0.146, 4.452, 22.236], [8.897, 7.037, 23.339], [8.898, 5.564, 21.948], [0.262, 9.462, 20.044], [8.794, 3.01, 19.59], [4.299, 7.749, 14.431], [2.314, 4.186, 15.755], [9.011, 0.946, 12.68], [5.256, 1.42, 17.962], [9.743, 7.578, 11.549], [3.37, 8.258, 15.98], [9.16, 7.508, 14.812], [4.637, 1.468, 16.173], [4.074, 3.159, 11.791], [7.055, 0.199, 18.364], [10.23, 3.76, 11.801], [1.769, 8.799, 15.044], [3.314, 5.85, 16.263], [9.461, 7.29, 17.563], [0.337, 5.025, 16.239], [8.019, 5.65, 11.766], [10.345, 1.714, 19.387], [9.021, 5.681, 15.483], [7.066, 4.203, 20.085], [6.113, 1.703, 15.353], [3.855, 7.554, 12.489], [0.093, -0.278, 16.247], [2.266, 3.44, 13.91]]}, "run_times": ["melt and quench of 2 cells with the learned potential PET-MAD, 64 runs (167 atoms): 2,811 to 7,148 s each on 4 vCPUs (AMD EPYC, Intel Xeon).", "r²SCAN relaxation, 128 runs (167 atoms): 130 to 963 s each on 16 vCPUs (AMD EPYC, Intel Xeon).", "HSE06 single point, 4 runs (167 atoms): 444 to 1,041 s each on 16 vCPUs (AMD EPYC, Intel Xeon)."]}